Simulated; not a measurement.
{"formula": "GdCdGa", "space_group": "P-62m", "property": "plasma frequency and Fermi velocity", "method": {"name": "r²SCAN", "program": "The DFT code and BoltzTraP2 26.3.1", "known_error": "In our tests on 28 metals, its plasma frequencies missed the measured ones by 13% in the median and were mostly too high, most of all in the magnets Fe and FeSn, at 1.7 and 2.6 times the measured."}, "notes": ["BoltzTraP2 interpolated the bands from 1635 irreducible k-points. The sums over the Fermi surface are at 300 K, without spin–orbit coupling. The plasma frequency is Drude's, unscreened. All electrons are taken to have one mean free path λ, which isn't calculated. Correlations that make electrons heavier are left out.", "These are the figures of the magnetic order that is given, and can change much with that order.", "The remaining notes are on the crystal's structure and ground state.", "r²SCAN can choose the wrong magnetic order in a metal."], "caution": "Some of these results are doubtful; see the notes after them.", "values": {"plasma_frequency_eV": 1.14, "rms_fermi_velocity_1e5_m_per_s": 3.02, "resistivity_times_mean_free_path_1e-16_ohm_m2": 123, "lowest_plasma_frequency_eV": 0.74, "highest_plasma_frequency_eV": 1.67, "resistivity_times_mean_free_path_along_best_axis_1e-16_ohm_m2": 62.7, "resistivity_times_mean_free_path_along_worst_axis_1e-16_ohm_m2": 238}, "structure": {"cell": {"a": 7.276, "c": 4.411}, "sites": [["Gd", "3f", 0.4223, 0, 0], ["Cd", "3g", 0.7519, 0, 0.5], ["Ga", "1a", 0, 0, 0], ["Ga", "2d", "1/3", "2/3", 0.5]], "relaxed_in": "r²SCAN", "starting_structure": "a calculated one from the Open Quantum Materials Database"}, "ground_state": {"method": "r²SCAN", "program": "dft", "energy_above_hull_meV_per_atom": 0, "magnetic_order": "antiferromagnetic", "kind_of_order_is_decided_in_this_method": false}, "notes_on_the_results": {"notes": ["The plasma frequency is 0.74 eV in the ab plane and 1.67 along c, with a root mean square of 1.14. On their own k-mesh, these sums have 0.12 states per eV and atom at the Fermi level.", "The resistivity times λ is 238 × 10⁻¹⁶ Ω m² in the ab plane and 62.7 along c, with a harmonic mean of 123.", "In this method it has few carriers, whose number rests on a slight overlap of the bands, so these figures are only rough.", "The remaining notes are on the crystal's structure and ground state.", "Learned potentials relaxed some other structures of this formula and put them higher, and DFT didn't calculate them, so one may still be lower.", "The magnetic order is undecided, since the lowest states are too close to rank with confidence."]}, "run_times": {"this_property": ["r²SCAN single point with band energies, 10 runs (18 atoms, 264 k-points, spin-polarised): from 82 s (bands at 42 k-points) to 8.8 min (bands at 818 k-points) on 16 vCPUs (AMD EPYC), summing to 45 min.", "BoltzTraP2, band interpolation and Boltzmann transport, 5 runs (18 atoms, 16 bands): from 3 s (42 irreducible k-points) to 18 s (1,635 irreducible k-points) on 4 vCPUs (AMD EPYC), summing to 35 s.", "Together these used 12 vCPU-hours."]}}